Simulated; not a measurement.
{"formula": "C15H10O3", "space_group": "Cc", "property": "Bader charges", "method": {"name": "r²SCAN+rVV10, with Bader's analysis of the density", "program": "our DFT code", "known_error": "In our tests on over 100 crystals, our DFT code's and VASP's mean charges of an element differed by 0.01 e in the median, and by about 0.3 e at most, in perchlorates, where our DFT code's match a calculation with all the electrons."}, "notes": ["Sites are numbered by element in the order of the structure's list, and are given only where an element's atoms differ by 0.05 e or more.", "A Bader charge is not an oxidation state: in a salt it's usually smaller, and in an alloy it also counts how the atoms share the space.", "Our own script averages the atoms' charges, and gives any maximum of the density on a bond between two like atoms of a non-metal or metalloid to those atoms.", "The remaining notes are on the crystal's structure and ground state.", "In a crystal of molecules, the gap in r²SCAN+rVV10 was typically 35 to 45% narrower than by G₀W₀ in our tests."], "values": {"mean_charges_e": {"C": 0.16, "H": 0.13, "O": -1.22}, "charges_of_unlike_sites_e": {"C1": 0.62, "C2": 0.94, "C3": -0.04, "C4": -0.02, "C5": 0.5, "C6": 0.01, "C7": 0.0, "C8": 0.01, "C9": -0.04, "C10": -0.01, "C11": 0.45, "C12": 0.0, "C13": -0.03, "C14": -0.04, "C15": -0.02, "H1": 0.07, "H2": 0.04, "H3": 0.1, "H4": 0.07, "H5": 0.09, "H6": 0.65, "H7": 0.07, "H8": 0.05, "H9": 0.08, "H10": 0.08}, "mean_basin_volumes_Å3": {"C": 10.2, "H": 5.9, "O": 15.9}}, "structure": {"cell": {"a": 5.037, "b": 20.94, "c": 10.049, "beta": 96.19}, "sites": [["C", "4a", 0, 0.0146, 0], ["C", "4a", 0.0119, 0.4342, 0.2751], ["C", "4a", 0.0681, 0.3489, 0.8472], ["C", "4a", 0.1333, 0.2981, 0.7674], ["C", "4a", 0.1418, 0.3267, 0.3508], ["C", "4a", 0.15, 0.1217, 0.0605], ["C", "4a", 0.1576, 0.3763, 0.2639], ["C", "4a", 0.1708, 0.0128, 0.9005], ["C", "4a", 0.2266, 0.2156, 0.431], ["C", "4a", 0.2909, 0.2668, 0.3506], ["C", "4a", 0.3231, 0.1188, 0.9617], ["C", "4a", 0.3336, 0.065, 0.8802], ["C", "4a", 0.3649, 0.1583, 0.4295], ["C", "4a", 0.4981, 0.2594, 0.2696], ["C", "4a", 0.4881, 0.4299, 0.5787], ["H", "4a", 0.0637, 0.2207, 0.4919], ["H", "4a", 0.0569, 0.2011, 0.7098], ["H", "4a", 0.1738, 0.394, 0.847], ["H", "4a", 0.1473, 0.1644, 0.121], ["H", "4a", 0.1805, 0.0289, 0.3373], ["H", "4a", 0.2258, 0.4721, 0.0897], ["H", "4a", 0.3116, 0.1188, 0.4913], ["H", "4a", 0.2908, 0.3031, 0.7029], ["H", "4a", 0.2874, 0.3727, 0.1853], ["H", "4a", 0.3495, 0.4287, 0.6541], ["O", "4a", 0.0311, 0.4813, 0.2], ["O", "4a", 0.3493, 0.4634, 0.0188], ["O", "4a", 0.4797, 0.1712, 0.9484]], "relaxed_in": "r²SCAN+rVV10", "starting_structure": "a measured one from the Crystallography Open Database"}, "ground_state": {"method": "r²SCAN+rVV10", "program": "our DFT code", "energy_above_hull_meV_per_atom": 215, "magnetic_order": "none"}, "notes_on_the_results": {"notes": ["The remaining notes are on the crystal's structure and ground state.", "Its volume ends 7% smaller than in the measured structure from which it began. The calculation leaves out thermal and zero-point expansion."]}, "run_times": {"this_property": ["Our DFT code, r²SCAN+rVV10 single point with Bader charges (56 atoms, 80 k-points): 45 s on 16 vCPUs (AMD EPYC)."]}}